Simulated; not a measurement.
{"series": "Core levels of the products of the adsorption of NHx on hydroxylated α-Al₂O₃(0001), with 15.3 bridging OH per nm²", "what_changes": "the number of H", "about": "These values are gathered from the members' own records, and the series may have further members that aren't given here. A pair of members is compared in the methods that have both. The methods disagree on it if two put it in opposite orders, each by more than any stated margin, and it's otherwise too close to tell if one is within that margin. Signs are counted likewise. A percentage is null where the mean size is within the margin. Agreement between methods doesn't show that they're right.", "quantities": [{"quantity": "N 1s binding energy from the clean face's vacuum level, in eV", "methods_and_checks": ["Plane-wave PAW DFT in VASP 6.6.1, as the difference of total energies with and without a core hole, corrected on a surface for the hole's periodic images. Each functional takes the same structure, which r²SCAN+rVV10 in our DFT code relaxed, mostly from a learned potential's proposal. Each element's binding energies are tied to one measured line, so the functionals' agreement on their size shows little, and it's their changes between members that test them. The runs have a frozen core, and on our test molecules r²SCAN's 2p shifts of Al, Si, P and S were on average 6 to 7% larger than all-electron PySCF's, by up to 0.6 eV, and some metals' were off by as large a share or more. A small shift whose initial- and final-state parts nearly cancel can be off by a larger one. A member with unlike atoms of an element gives the sort that its note names. Unless the quantity names an element, that atom can be of another element from one member to the next, as the one that binds comes first. Outside metals each face has its own zero, its vacuum level, so a change of binding energy between faces includes that of their potentials, and spectra wouldn't show it as it stands. Members can differ in their site and coverage, and their own records have the known errors."], "members": [{"member": "N", "note": "1s of N in NH, bonded to H, and to O of the surface; its own record has a doubt; its sort is unchecked against measurements. Its energy was slow to settle, probably as electrons drifted into a level that the hole pulls down, so every functional's value may include some or all of that transfer.", "r²SCAN": 403.72, "HSE06": 403.95, "PBEsol": 403.54}, {"member": "NH", "note": "1s of N in NH2, bonded to 2 H, and to O of the surface", "r²SCAN": 404.53, "HSE06": 404.58, "PBEsol": 404.49}], "agreement": {"margin": 0.1, "all methods": {"on_each_member's_sign": {"agree": 2, "disagree": 0}, "on_each_pair's_order": {"agree": 1, "disagree": 0}}, "HSE06 against r²SCAN": {"on_each_member's_sign": {"agree": 2, "disagree": 0}, "on_each_pair's_order": {"agree": 1, "disagree": 0}, "mean_difference": 0.14, "mean_absolute_difference_as_percent_of_the_mean_size": 0.0, "mean_absolute_difference_in_changes_between_members_as_percent_of_their_mean_size": 22.2}, "PBEsol against r²SCAN": {"on_each_member's_sign": {"agree": 2, "disagree": 0}, "on_each_pair's_order": {"agree": 1, "disagree": 0}, "mean_difference": -0.11, "mean_absolute_difference_as_percent_of_the_mean_size": 0.0, "mean_absolute_difference_in_changes_between_members_as_percent_of_their_mean_size": 17.3}}}, {"quantity": "shift from the substrate's own line, of a surface atom that the species has changed, in eV", "methods_and_checks": ["Plane-wave PAW DFT in VASP 6.6.1, as the difference of total energies with and without a core hole, corrected on a surface for the hole's periodic images. Each functional takes the same structure, which r²SCAN+rVV10 in our DFT code relaxed, mostly from a learned potential's proposal. Each element's binding energies are tied to one measured line, so the functionals' agreement on their size shows little, and it's their changes between members that test them. The runs have a frozen core, and on our test molecules r²SCAN's 2p shifts of Al, Si, P and S were on average 6 to 7% larger than all-electron PySCF's, by up to 0.6 eV, and some metals' were off by as large a share or more. A small shift whose initial- and final-state parts nearly cancel can be off by a larger one. A member with unlike atoms of an element gives the sort that its note names. Unless the quantity names an element, that atom can be of another element from one member to the next, as the one that binds comes first. Outside metals each face has its own zero, its vacuum level, so a change of binding energy between faces includes that of their potentials, and spectra wouldn't show it as it stands. Members can differ in their site and coverage, and their own records have the known errors."], "members": [{"member": "N", "note": "1s of surface O bonded to 2 Al, and to N of the species; its sort is unchecked against measurements", "r²SCAN": 2.36, "HSE06": 2.4, "PBEsol": 2.37}, {"member": "NH", "note": "1s of surface O bonded to 2 Al, and to N of the species", "r²SCAN": 1.9, "HSE06": 1.93, "PBEsol": 1.92}], "agreement": {"margin": 0.1, "all methods": {"on_each_member's_sign": {"agree": 2, "disagree": 0}, "on_each_pair's_order": {"agree": 1, "disagree": 0}}, "HSE06 against r²SCAN": {"on_each_member's_sign": {"agree": 2, "disagree": 0}, "on_each_pair's_order": {"agree": 1, "disagree": 0}, "mean_difference": 0.035, "mean_absolute_difference_as_percent_of_the_mean_size": 1.6, "mean_absolute_difference_in_changes_between_members_as_percent_of_their_mean_size": 2.2}, "PBEsol against r²SCAN": {"on_each_member's_sign": {"agree": 2, "disagree": 0}, "on_each_pair's_order": {"agree": 1, "disagree": 0}, "mean_difference": 0.015, "mean_absolute_difference_as_percent_of_the_mean_size": 0.7, "mean_absolute_difference_in_changes_between_members_as_percent_of_their_mean_size": 2.2}}}]}